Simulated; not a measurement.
{"formula": "LaIrGeSi2", "space_group": "I4mm", "property": "Mössbauer parameters", "of": {"nucleus": "193Ir"}, "method": {"name": "r²SCAN", "program": "dft", "known_error": "These runs use's own PAW data, which differ from the ground state's."}, "notes": ["Spin–orbit coupling is left out, which can move the gradients at and beside Ir. In our tests it moved some heavy elements' by next to nothing, and Bi's in Bi₂Se₃ by over half."], "structure": {"cell": {"a": 4.326, "c": 10.031}, "sites": [["La", "2a", 0, 0, 0], ["Ir", "2a", 0, 0, 0.3363], ["Ge", "2a", 0, 0, 0.5823], ["Si", "4b", 0, 0.5, 0.2375]], "relaxed_in": "r²SCAN", "starting_structure": "a calculated one from the Open Quantum Materials Database"}, "values": {"sites": {"Ir": {"isomer_shift_mm_per_s": 0.5, "quadrupole_splitting_mm_per_s": -1.02, "Vzz_1e21_V_per_m2": -6.64, "asymmetry": 0, "Vzz_axis": "along c (towards a neighbouring Ge)"}}}, "ground_state": {"method": "r²SCAN", "program": "dft", "energy_above_hull_meV_per_atom": 0, "magnetic_order": "none"}, "notes_on_the_results": {"notes": ["The parameters are for atoms at rest. Velocities are for the γ ray of 73 keV. The splitting has the sign of eQVzz, for the ground level's tabulated quadrupole moment Q of +751 mb (Stone, IAEA, INDC(NDS)-0833, 2021).", "By Löwdin's projections in the DFT code, Ir's d orbitals hold 8.10 electrons, and dxy + dx²−y² − (dxz + dyz)/2 − dz² is −0.08, with z along the axis of Vzz. These counts move charge from anions to cations, so they compare only between sites with like neighbours, and to about 0.03 electron. A positive imbalance makes Vzz more positive, but uneven p orbitals, which aren't counted, often outweigh it.", "The isomer shift is against Ir metal, from the density at the nucleus by a straight line that is fitted to the measured shifts of 7 sites. So few sites make the known error itself unsure, and five of them are complex ions, which we calculated in salts of our own choice."]}, "run_times": {"this_property": ["r²SCAN single point with electric field gradients (5 atoms, 4,096 k-points): 1.9 min on 4 vCPUs (Intel Xeon).", "r²SCAN single point with electric field gradients on a coarser k-mesh as a check (5 atoms, 2,025 k-points): 28 s on 4 vCPUs (Intel Xeon).", "r²SCAN single point (5 atoms, 972 k-points): 18 s on 4 vCPUs (AMD EPYC).", "Together these used 10 vCPU-minutes."]}}